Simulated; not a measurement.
{"formula": "Y2RuSn2", "space_group": "Ibam", "property": "relaxed structure and formation energy", "method": {"name": "r²SCAN", "program": "dft", "known_error": "On alloys and other crystals with few anions or none in our tests, it missed measured formation enthalpies by 0.05 eV per atom and volumes by 1.5% on average. Its competing phases and elements may have used any of our builds. Put on one zero, their energies agreed within 0.13 meV per atom in nine of ten, but about one magnetic run in fifty ended in another state."}, "notes": ["A learned potential took the relaxation's first steps, and DFT finished it. No distortion of lower symmetry was looked for, except any that an order of spins or orbitals brings, so the crystal may be unstable against one.", "The values with spin–orbit coupling rest on a further run, with no atom moved. All the others leave it out.", "The hull is built from a list of measured and predicted phases of these elements, in the same method. Most of those were relaxed by a learned potential and then loosely by DFT, which in a few left the potential's cell as it was.", "In our tests the cohesive energies of 22 transition metals missed by 0.4 eV per atom on average, and a compound carries its elements' errors in proportion.", "The states at the Fermi level are averaged over about 0.1 eV.", "The formation energy is relative to hcp Y (ferromagnetic in r²SCAN, unlike the real metal; the moments lower that metal by about 40 meV per Y atom), hcp Ru and grey Sn.", "r²SCAN puts grey tin, the reference for Sn, about 0.1 eV per atom too far below white tin, the metal (against the real difference in Mehl et al., arXiv:2010.07168). So a metal's formation energy can be about 0.1 eV too high for each Sn atom, as our fit to measured intermetallics also finds, with a wide scatter. That changes its energy above the hull only where elemental Sn is a competing phase."], "values": {"formation_energy_eV_per_atom": -0.611, "energy_above_hull_meV_per_atom": 104, "cohesive_energy_eV_per_atom": 4.82, "band_gap_eV": 0.0, "states_at_fermi_level_per_eV_per_atom": 0.47, "unenhanced_sommerfeld_coefficient_mJ_per_K2_per_mol_of_atoms": 1.11, "density_g_per_cm3": 6.85, "volume_Å3_per_atom": 25.04, "magnetic_order": "none", "formation_energy_with_spin_orbit_eV_per_atom": -0.612, "band_gap_with_spin_orbit_eV": 0.0, "states_at_fermi_level_with_spin_orbit_per_eV_per_atom": 0.47, "dimensions_of_bonding": 3, "is_polar": false, "nearest_neighbours_Å": {"Ru–Sn": 2.72, "Y–Ru": 2.88}, "neighbours": {"Y": "2 Ru at 2.88 Å and 6 Sn at 3.17 to 3.41 Å", "Ru": "4 Sn at 2.72 Å, 4 Y at 2.88 Å and 2 Ru at 3.12 Å", "Sn": "2 Ru at 2.72 Å (70° apart), 6 Y at 3.17 to 3.41 Å and 1 Sn at 3.27 Å"}, "shortest_distances_of_other_pairs_Å": {"Y–Y": 3.92}, "lowest_mixture_of_other_formulas": [{"formula": "YRuSn", "space_group": "P4/nmm", "share_of_atoms": 0.6, "formation_energy_eV_per_atom": -0.623, "structure_is_from": "Alexandria"}, {"formula": "YSn", "space_group": "Cmcm", "share_of_atoms": 0.4, "formation_energy_eV_per_atom": -0.853, "structure_is_by_analogy": true}], "energy_above_that_mixture_meV_per_atom": 104}, "structure": {"cell": {"a": 6.311, "b": 12.718, "c": 6.239}, "sites": [["Y", "8j", 0.2128, 0.1586, 0], ["Ru", "4a", 0, 0, 0.25], ["Sn", "8j", 0.1926, 0.4139, 0]], "relaxed_in": "r²SCAN", "before_relaxation": {"source": "a calculated one from the Alexandria database", "space_group": "Ibam", "cell": {"a": 6.335, "b": 12.761, "c": 6.214}, "sites": [["Y", "8j", 0.2077, 0.1604, 0], ["Ru", "4a", 0, 0, 0.25], ["Sn", "8j", 0.1865, 0.415, 0]]}}, "notes_on_the_results": {"notes": ["Another structure of this formula, one from Alexandria in space group C2/m, lies 89 meV per atom below the crystal. That structure has a formation energy of −0.700 eV per atom and 24.2 Å³ per atom, and is listed with 10 atoms in its primitive cell. On its own mesh of k-points, that structure's gap is zero in r²SCAN.", "No lower state came from starting with parallel or opposed spins."]}, "run_times": {"relaxation_and_ground_state": ["The learned potential PET-MAD, first guess at the structure, which DFT may not use (10 atoms): 7 s on 4 vCPUs (AMD EPYC).", "r²SCAN single point, 7 runs (10 atoms): from 14 s (128 k-points, light settings) to 48 s (128 k-points, spin-polarised, light settings) on 4 vCPUs (Intel Xeon), summing to 3.9 min.", "r²SCAN single point, 4 runs (20 atoms, 64 k-points, spin-polarised, light settings): 22 to 52 s each on 16 vCPUs (Intel Xeon), summing to 2.3 min.", "r²SCAN relaxation (10 atoms, 147 k-points, 5 steps): 13 s on 16 vCPUs (Intel Xeon).", "r²SCAN single point with band energies (10 atoms, 200 k-points, bands at 169 k-points): 7 s on 16 vCPUs (AMD EPYC).", "r²SCAN single point with density of states (10 atoms, 75 k-points, 600-point k-mesh for the density of states): 12 s on 16 vCPUs (Intel Xeon).", "r²SCAN+SOC single point with density of states (10 atoms, 75 k-points, 600-point k-mesh for the density of states): 30 s on 16 vCPUs (Intel Xeon).", "Together these used 70 vCPU-minutes."]}}